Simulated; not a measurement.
{"formula": "Li8CoO6", "space_group": "P6_3cm", "property": "magnetic ordering temperature, exchange couplings and magnons", "method": {"name": "r²SCAN+U (U = 2.3 eV on Co) fit to collinear orders' energies, with a classical Monte Carlo", "program": "The DFT code and UppASD 6.0.2", "known_error": "On oxides and fluorides with a U it was mostly too low, and came within a quarter of the measured ordering temperature for 7 of 9 in our first test but only 1 of 11 in a second, where it gave 0.1 to 2 times the measured one, and it was far too high for a ferromagnetic iodide."}, "notes": ["These values belong to the calculated collinear order, which may well not be the real one, and another order would have others.", "The couplings are from the energies of collinear orders, with the relaxed crystal held. 10 runs were made, in cells of up to 60 atoms. The k-meshes have 24 to 75 points.", "The Curie–Weiss temperature is much rougher than an ordering temperature, and can have the wrong sign where couplings compete.", "A coupling's neighbours are the number of such pairs that an atom of its first site has, on average.", "With the same couplings, quantum spins S would have mean-field and Curie–Weiss temperatures (S + 1)/S times as large as these classical ones.", "With a U the couplings and magnons may still be too strong. Classical spins order too low, which can hide that in the temperature.", "The remaining notes are on the crystal's structure and ground state.", "In our tests on oxides, the gap in r²SCAN with a U missed measured ones by 0.5 eV on average, and was about as often too wide as too narrow.", "r²SCAN+U can choose the wrong magnetic order, or give one to a crystal that really has none."], "caution": "The crystal's structure or ground state is in some doubt; see the notes after the results.", "structure": {"cell": {"a": 5.475, "c": 10.711}, "sites": [["Li", "4b", "1/3", "2/3", 0], ["Li", "6c", 0.3135, 0, 0.139], ["Li", "6c", 0.3912, 0, 0.7788], ["Co", "2a", 0, 0, 0.4106], ["O", "2a", 0, 0, 0.2395], ["O", "4b", "1/3", "2/3", 0.1902], ["O", "6c", 0.3123, 0, 0.9575]], "relaxed_in": "r²SCAN+U (U = 2.3 eV on Co)", "starting_structure": "a calculated one from the Materials Project"}, "values": {"curie_temperature_K": 15, "mean_field_temperature_K": 24, "curie_weiss_temperature_K": 24, "model_keeps_the_order": true, "magnon_bandwidth_meV": 4.6, "spin_wave_stiffness_meV_Å2": 9.5, "exchange_stiffness_pJ_per_m": 0.14, "mean_spins_with_what_they_induce_μB": {"Co": 5.0}, "chief_couplings": [{"pair": "Co–Co", "distance_Å": 5.36, "neighbours": 2, "J_meV": 2.2}, {"pair": "Co–Co", "distance_Å": 5.47, "neighbours": 6, "J_meV": 0.31}, {"pair": "Co–Co", "distance_Å": 7.66, "neighbours": 6, "J_meV": 0.01}]}, "ground_state": {"method": "r²SCAN+U", "program": "dft", "energy_above_hull_meV_per_atom": 26, "magnetic_order": "ferromagnetic", "kind_of_order_is_decided_in_this_method": false}, "notes_on_the_results": {"notes": ["They are fitted to E = −Σ J e·e over pairs of unit vectors, so a positive J favours parallel spins. There are 3 couplings, out to 7.7 Å, which take in those of longer bonds. The fit misses the energies by 0.00 meV per spin, where those energies span 5.7 meV per spin.", "All of one atom's couplings add up to: Co +6.32 meV.", "In the model this order is stable against every small turn, so no spiral, canting or other order lies lower.", "The magnons are from linear spin-wave theory without anisotropy. Their stiffness is the geometric mean of three principal values that run from 5.7 to 26 meV Å².", "The remaining notes are on the crystal's structure and ground state.", "Learned potentials relaxed some other structures of this formula and put them higher, and DFT didn't calculate them, so one may still be lower."]}, "run_times": {"this_property": ["r²SCAN+U single point, 9 runs (spin-polarised): from 9 s (30 atoms, 75 k-points) to 37 s (60 atoms, 24 k-points) on 16 vCPUs, summing to 3.7 min.", "r²SCAN+U single point (30 atoms, 75 k-points, spin-polarised): 28 s on 4 vCPUs (AMD EPYC).", "UppASD, classical Heisenberg Monte Carlo temperature scan with the model's ground state and spin waves (2 spins and 14 couplings per cell, supercells of some thousands of spins): 22 s on 16 vCPUs (AMD EPYC).", "Together these used 66 vCPU-minutes."]}}